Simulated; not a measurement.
{"formula": "Y2Cr2C3", "space_group": "C2/m", "property": "shifts of the vibrations at Γ with pressure", "method": {"name": "harmonic modes at Γ, from force constants by displacements in r²SCAN, in cells with 2% less and more volume, with the shape and atoms relaxed, in the same magnetic order", "program": "The DFT code, with our own scripts for the modes and their slopes", "known_error": "In our only test on a metal, Sb, the slope was nearly twice the measured one, while in 14 insulators without moments, half of 62 measured slopes, all under 10 cm⁻¹ per GPa, were met within 0.4."}, "notes": ["A Grüneisen parameter is −d ln ν/d ln V, and a slope is that times the frequency over the bulk modulus, both at zero pressure and 0 K.", "In our tests, two codes' Grüneisen parameters differed by up to 0.15 for lines above 170 cm⁻¹, and mostly by up to 0.4 for those from 90 to 150, and none under 90 was compared. For a line near 90 cm⁻¹ that pressure softens fast, they were −5.9 and −4.4.", "In our tests on 20 non-magnetic metals in r²SCAN, 1.5 times the k-points along each axis changed the highest line's Grüneisen parameter by 3% or less in 18, and by 10 and 14% in the other two.", "The cell's angles change too, so the axes' changes needn't add up to the volume's.", "The k-points can move a metal's low modes far: in our tests a denser mesh raised one by half in one metal, and made a large imaginary one real in another.", "The remaining notes are on the crystal's structure and ground state.", "r²SCAN can give a metal moments that are too large, or that the real one lacks, and can choose the wrong order."], "caution": "Some of these results are doubtful; see the notes after them.", "values": {"highest_mode_slope_cm-1_per_GPa": 8.2, "highest_mode_gruneisen_parameter": 1.94, "least_gruneisen_parameter_of_modes_from_50_cm-1": 0.58, "modes": [{"frequency_cm-1": 146, "symmetry": "Bg", "allowed_in": "Raman", "gruneisen_parameter": 1.4, "slope_cm-1_per_GPa": 1.4, "kinetic_energy_and_motion": "Y 100%"}, {"frequency_cm-1": 173, "symmetry": "Ag", "allowed_in": "Raman", "gruneisen_parameter": 1.72, "slope_cm-1_per_GPa": 1.9, "kinetic_energy_and_motion": "Y 97%"}, {"frequency_cm-1": 183, "symmetry": "Au", "allowed_in": "infrared", "gruneisen_parameter": 1.15, "slope_cm-1_per_GPa": 1.4, "kinetic_energy_and_motion": "Cr 47%, Y 42%"}, {"frequency_cm-1": 200, "symmetry": "Bu", "allowed_in": "infrared", "gruneisen_parameter": 1.76, "slope_cm-1_per_GPa": 2.3, "kinetic_energy_and_motion": "Cr 45%, Y 43%"}, {"frequency_cm-1": 208, "symmetry": "Ag", "allowed_in": "Raman", "gruneisen_parameter": 1.54, "slope_cm-1_per_GPa": 2.1, "kinetic_energy_and_motion": "Y 97%"}, {"frequency_cm-1": 232, "symmetry": "Bu", "allowed_in": "infrared", "gruneisen_parameter": 2.15, "slope_cm-1_per_GPa": 3.2, "kinetic_energy_and_motion": "Cr 48%, Y 40%"}, {"frequency_cm-1": 288, "symmetry": "Bg", "allowed_in": "Raman", "gruneisen_parameter": 0.58, "slope_cm-1_per_GPa": 1.1, "kinetic_energy_and_motion": "Cr 84%, C 16%"}, {"frequency_cm-1": 290, "symmetry": "Ag", "allowed_in": "Raman", "gruneisen_parameter": 1.02, "slope_cm-1_per_GPa": 1.9, "kinetic_energy_and_motion": "Cr 92%"}, {"frequency_cm-1": 371, "symmetry": "Ag", "allowed_in": "Raman", "gruneisen_parameter": 1.35, "slope_cm-1_per_GPa": 3.3, "kinetic_energy_and_motion": "Cr 61%, C 39%"}, {"frequency_cm-1": 388, "symmetry": "Bu", "allowed_in": "infrared", "gruneisen_parameter": 2.09, "slope_cm-1_per_GPa": 5.3, "kinetic_energy_and_motion": "C 86%"}, {"frequency_cm-1": 454, "symmetry": "Ag", "allowed_in": "Raman", "gruneisen_parameter": 1.36, "slope_cm-1_per_GPa": 4.0, "kinetic_energy_and_motion": "C 57%, Cr 40%"}, {"frequency_cm-1": 504, "symmetry": "Au", "allowed_in": "infrared", "gruneisen_parameter": 1.06, "slope_cm-1_per_GPa": 3.5, "kinetic_energy_and_motion": "C 98%"}, {"frequency_cm-1": 525, "symmetry": "Bu", "allowed_in": "infrared", "gruneisen_parameter": 1.31, "slope_cm-1_per_GPa": 4.5, "kinetic_energy_and_motion": "C 90%"}, {"frequency_cm-1": 556, "symmetry": "Au", "allowed_in": "infrared", "gruneisen_parameter": 1.7, "slope_cm-1_per_GPa": 6.2, "kinetic_energy_and_motion": "C 80%, Cr 20%; stretches Cr–C"}, {"frequency_cm-1": 565, "symmetry": "Bg", "allowed_in": "Raman", "gruneisen_parameter": 1.64, "slope_cm-1_per_GPa": 6.0, "kinetic_energy_and_motion": "C 84%, Cr 16%; stretches Cr–C"}, {"frequency_cm-1": 573, "symmetry": "Bu", "allowed_in": "infrared", "gruneisen_parameter": 1.28, "slope_cm-1_per_GPa": 4.8, "kinetic_energy_and_motion": "C 88%; stretches Cr–C"}, {"frequency_cm-1": 585, "symmetry": "Ag", "allowed_in": "Raman", "gruneisen_parameter": 1.3, "slope_cm-1_per_GPa": 4.9, "kinetic_energy_and_motion": "C 97%; stretches Cr–C"}, {"frequency_cm-1": 652, "symmetry": "Bu", "allowed_in": "infrared", "gruneisen_parameter": 1.94, "slope_cm-1_per_GPa": 8.2, "kinetic_energy_and_motion": "C 90%; stretches Cr–C"}], "bulk_modulus_GPa": 154, "percent_change_of_axes_for_1_percent_of_volume": {"a": 0.35, "b": 0.37, "c": 0.29}}, "structure": {"cell": {"a": 10.409, "b": 3.398, "c": 5.547, "beta": 105.75}, "sites": [["Y", "4i", 0.3943, 0, 0.6824], ["Cr", "4i", 0.1562, 0, 0.8906], ["C", "2a", 0, 0, 0], ["C", "4i", 0.2874, 0, 0.2276]], "relaxed_in": "r²SCAN", "starting_structure": "a calculated one from the Materials Project"}, "ground_state": {"method": "r²SCAN", "program": "dft", "energy_above_hull_meV_per_atom": 0, "magnetic_order": "antiferromagnetic"}, "notes_on_the_results": {"notes": ["If it's really a metal, free electrons largely hide the infrared lines.", "A separate calculation of its harmonic spectrum, by frozen waves, found no imaginary mode at its own wavevectors."]}, "run_times": {"this_property": ["r²SCAN relaxation in a fixed cell, 7 runs (14 atoms, 486 k-points, spin-polarised): from 52 s (2 steps) to 84 s (4 steps) on 16 vCPUs, summing to 7.8 min.", "r²SCAN finite-difference Γ-point phonons with their ground state, 3 runs (14 atoms, 486 k-points, spin-polarised): 39 to 59 min each on 16 vCPUs, summing to 2.6 h.", "Together these used 43 vCPU-hours."]}}